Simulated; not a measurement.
{"material": "amorphous SiO₂/largely crystalline HfO₂ with an oxide layer of 75% La and 25% Nb", "family": "dipole layers between amorphous silica and largely crystalline hafnia", "design": {"dopant": "Nb", "codopant": "La", "share": 75}, "added_cations_1e14_per_cm2": {"La": 5.44, "Nb": 1.81}, "method": "Learned potentials made this structure. NEP89 quenched the two films, and PET-MAD relaxed them, and then, with every mass set to 25 u, melted the middle of the stack at 5000 K, held it at 3200 K for 4.5 ps, cooled it to 1400 K in 9 ps and then to 100 K, and relaxed it. r²SCAN at 500 eV (PAW, Γ point, dipole correction) then relaxed it for up to 12 steps, towards 0.12 eV/Å. Atoms tagged 0 stayed where the potentials put them, and those tagged 2 moved as one body. The undoped stacks' and crystalline oxides' values were calculated beforehand in the DFT code, with the same PAW files. A threshold shift is the vacuum step of a blank, which is the same stack with a layer of HfO₂, less this stack's.", "check_against_measurements": "This method missed its check: for six elements, differences between mean shifts were 0.32 V off, where 0.25 was allowed and predicting no change gives 0.44. That supports a large change's direction, and not its size. The other quantities are unchecked. No measured shift was compared for Nb.", "limits": "There is no silicon channel, gate metal or fixed charge, and the layer was put at the interface by hand. The potentials have no explicit long-range electrostatics. PET-MAD's energies favour large dipoles more than r²SCAN's do, so it probably exaggerates differences between layers. The slab's free faces can set its gap. The melt's height is fixed by an assumed volume for each oxide, which the added thickness mostly repeats.", "note": "This is one small glass. Its step scatters from glass to glass by 0.6 to 1.2 V, depending on the layer, so only the mean of many is a prediction. A state's shares are as the DFT code divides it among the atoms, and another division would give other shares.", "zero_of_the_shifts": "The blank only adds HfO₂ to HfO₂, which should shift nothing, yet its vacuum step lies 0.26 ± 0.05 V from that of the stack with no layer, for an unknown cause. So the zero of these shifts is unsure by about that much, and those from the blank were mostly more negative than the measured ones.", "threshold_shift_of_all_cells_V": {"mean": -0.548, "standard_error": 0.065, "cells": 128, "mean_from_the_stack_with_no_layer": -0.283}, "r2SCAN": {"vacuum_step_hafnia_less_silica_eV": -1.386, "slab_gap_eV": 4.227, "highest_filled_state_shares": {"O": 0.94, "Si": 0.02, "Hf": 0.0, "La": 0.03, "Nb": 0.0}, "lowest_empty_state_shares": {"O": 0.36, "Si": 0.01, "Hf": 0.25, "La": 0.06, "Nb": 0.32}, "threshold_shift_V": -0.471, "largest_force_left_eV_per_angstrom": 0.897, "dopants": {"La": {"effective_coordination_number": 4.94, "oxygen_bond_angstrom": 2.408, "share_of_its_oxygens_on_Si": 0.39, "share_of_its_oxygens_on_Hf": 0.43}, "Nb": {"effective_coordination_number": 4.43, "oxygen_bond_angstrom": 1.913, "share_of_its_oxygens_on_Si": 0.2, "share_of_its_oxygens_on_Hf": 0.5}}, "Si_O_Si_bridges": 42, "oxygens_on_one_Si": 12, "O_O_bonds": 0}, "structure_from_the_learned_potentials": {"cell_angstrom": [10.5, 10.5, 30.0], "elements": "O O Si O Si O O O O O Si Si O O O O O O O Si O O Si O O O O O Si O O O O Si O Si O Si O O Si O O O Si O O O Si O Si Si Si Si Si O O O O O O O O O Si Si Si Si O Si O Si Hf O O O Hf Hf O O O O O O Hf Hf O O O O O O O O O O O O O O O Hf Hf O O Hf Hf O O Hf Hf O O O Hf O O Hf Hf Hf O Hf O O O O O Hf O O Hf Hf O Hf O O O O Hf Hf O O Hf Hf O La La O La O Nb O O La O Nb O O O La O O O O La O", "tags": "0001001101111000001110110011010100000101011001001011111111001111100000001122122121212221211112212222221121111222212211221121211222112111121211121111111111111111111111", "positions_angstrom": [[3.497, 2.172, 6.434], [4.709, 10.22, 8.761], [0.591, 2.062, 8.796], [7.452, 2.612, 9.439], [2.102, 1.363, 6.444], [1.678, 7.81, 5.336], [0.82, 1.766, 10.362], [4.39, 1.956, 12.929], [9.574, 1.588, 8.452], [8.437, 0.599, 10.745], [6.045, 3.371, 9.357], [9.552, 10.318, 17.296], [5.551, 3.551, 10.922], [1.025, 2.388, 5.779], [9.637, 4.157, 6.527], [4.038, 8.484, 5.988], [7.383, 0.137, 8.403], [5.687, 0.768, 6.594], [4.635, 8.624, 10.761], [10.077, 5.933, 12.183], [0.966, 6.488, 12.744], [10.448, 8.305, 9.069], [4.607, 10.194, 10.368], [9.651, 4.452, 12.598], [1.365, 6.654, 7.717], [8.922, 6.267, 8.148], [8.287, 7.96, 10.313], [2.335, 7.751, 10.008], [2.509, 8.99, 6.094], [10.226, 9.032, 12.014], [2.26, 10.498, 5.569], [3.115, 0.247, 10.729], [4.19, 7.248, 8.365], [8.236, 1.189, 9.271], [9.948, 6.637, 5.802], [6.011, 10.142, 7.736], [7.526, 5.428, 6.107], [3.943, 7.393, 9.966], [5.747, 3.474, 6.509], [3.658, 7.053, 13.335], [4.978, 2.168, 7.049], [8.793, 6.959, 12.673], [3.422, 10.226, 14.315], [4.911, 2.234, 8.692], [9.001, 5.64, 6.656], [6.128, 5.967, 13.033], [5.216, 6.1, 6.469], [1.629, 1.094, 7.993], [3.18, 1.213, 13.796], [0.963, 3.523, 8.156], [4.603, 6.042, 12.527], [9.392, 7.105, 9.468], [4.251, 3.228, 11.915], [2.178, 1.514, 11.173], [8.762, 8.403, 11.846], [4.365, 6.141, 10.877], [10.045, 6.06, 10.523], [1.894, 1.174, 12.736], [6.573, 4.87, 8.562], [2.074, 9.091, 7.647], [7.363, 1.545, 12.967], [5.835, 0.398, 11.114], [2.802, 2.24, 14.978], [3.003, 2.894, 10.958], [7.292, 0.374, 11.917], [6.244, 4.941, 6.955], [4.938, 7.596, 6.997], [1.471, 7.997, 8.642], [6.199, 8.6, 7.269], [1.042, 6.544, 6.118], [1.518, 5.007, 5.834], [0.704, 3.779, 6.554], [9.856, 8.897, 20.446], [4.629, 2.624, 20.822], [6.332, 6.526, 22.848], [9.832, 4.003, 22.659], [6.369, 3.777, 20.533], [8.081, 5.411, 23.141], [8.077, 9.29, 24.594], [8.038, 10.377, 20.985], [6.331, 4.002, 22.657], [8.088, 5.126, 20.943], [2.831, 6.525, 22.85], [9.945, 7.475, 18.816], [4.581, 5.412, 23.14], [1.08, 0.163, 23.126], [8.084, 6.851, 24.661], [8.043, 2.586, 20.797], [9.83, 1.282, 22.84], [4.317, 1.221, 17.134], [8.164, 7.823, 20.71], [1.63, 8.131, 15.522], [4.636, 5.178, 21.004], [4.578, 9.291, 24.598], [4.581, 6.85, 24.664], [1.003, 5.111, 21.025], [6.328, 9.254, 22.645], [4.579, 4.037, 24.61], [9.831, 6.528, 22.839], [4.579, 1.595, 24.655], [9.831, 9.257, 22.643], [6.332, 8.001, 24.231], [4.677, 6.395, 19.206], [4.593, 10.41, 21.008], [2.831, 9.252, 22.644], [8.042, 6.354, 19.175], [9.844, 3.565, 20.605], [9.85, 2.006, 19.209], [1.232, 2.637, 20.675], [1.08, 5.411, 23.139], [9.831, 7.999, 24.226], [1.082, 4.037, 24.611], [1.08, 1.594, 24.657], [1.261, 2.729, 17.276], [2.831, 8.0, 24.231], [2.83, 1.278, 22.839], [0.999, 5.987, 17.166], [4.705, 1.186, 19.326], [9.831, 2.744, 24.238], [6.33, 2.744, 24.237], [6.344, 2.366, 18.952], [1.248, 1.297, 19.042], [8.079, 4.037, 24.613], [9.829, 4.821, 19.003], [2.829, 4.001, 22.655], [4.46, 7.897, 20.552], [3.562, 7.418, 17.843], [4.579, 0.162, 23.125], [1.076, 6.85, 24.661], [6.33, 1.278, 22.842], [7.959, 1.136, 19.263], [2.932, 3.794, 20.59], [8.08, 1.595, 24.659], [2.844, 9.143, 20.557], [1.003, 10.386, 20.77], [6.31, 5.096, 18.983], [1.302, 7.825, 20.417], [1.079, 9.29, 24.597], [0.992, 6.128, 19.266], [8.08, 0.165, 23.125], [6.396, 7.586, 18.95], [3.9, 4.288, 16.68], [6.384, 8.97, 20.495], [2.83, 2.744, 24.235], [9.334, 9.024, 16.308], [1.779, 8.547, 12.85], [3.94, 9.399, 16.594], [5.21, 7.616, 15.709], [7.304, 6.834, 15.011], [0.649, 0.054, 17.48], [0.068, 7.491, 16.372], [3.052, 2.441, 18.928], [9.891, 6.46, 15.109], [7.555, 3.819, 12.943], [6.239, 10.307, 18.994], [3.081, 2.679, 16.81], [7.574, 9.349, 12.47], [7.803, 4.516, 15.054], [8.354, 6.153, 17.165], [9.474, 4.258, 16.556], [8.549, 1.066, 17.148], [9.132, 9.876, 18.844], [2.994, 10.32, 18.94], [2.852, 5.243, 19.172], [3.319, 6.259, 15.65], [4.041, 4.51, 12.854]]}, "structure_after_r2SCAN": {"cell_angstrom": [10.5, 10.5, 30.0], "elements": "O O Si O Si O O O O O Si Si O O O O O O O Si O O Si O O O O O Si O O O O Si O Si O Si O O Si O O O Si O O O Si O Si Si Si Si Si O O O O O O O O O Si Si Si Si O Si O Si Hf O O O Hf Hf O O O O O O Hf Hf O O O O O O O O O O O O O O O Hf Hf O O Hf Hf O O Hf Hf O O O Hf O O Hf Hf Hf O Hf O O O O O Hf O O Hf Hf O Hf O O O O Hf Hf O O Hf Hf O La La O La O Nb O O La O Nb O O O La O O O O La O", "tags": "0001001101111000001110110011010100000101011001001011111111001111100000001122122121212221211112212222221121111222212211221121211222112111121211121111111111111111111111", "positions_angstrom": [[3.497, 2.172, 6.434], [4.709, 10.22, 8.761], [0.591, 2.062, 8.796], [7.442, 2.604, 9.388], [2.102, 1.363, 6.444], [1.678, 7.81, 5.336], [0.84, 1.764, 10.378], [4.542, 2.274, 12.914], [9.574, 1.588, 8.452], [8.359, 0.641, 10.774], [6.06, 3.39, 9.345], [9.936, 11.992, 16.824], [5.565, 3.688, 10.884], [1.025, 2.388, 5.779], [9.637, 4.157, 6.527], [4.038, 8.484, 5.988], [7.383, 0.137, 8.403], [5.687, 0.768, 6.594], [4.671, 8.69, 10.745], [9.742, 5.883, 12.117], [0.561, 6.376, 12.884], [10.448, 8.305, 9.069], [4.588, 10.253, 10.36], [9.209, 4.411, 12.452], [1.365, 6.654, 7.717], [8.922, 6.267, 8.148], [8.093, 7.972, 10.095], [2.34, 7.787, 10.013], [2.509, 8.99, 6.094], [9.916, 9.032, 11.726], [2.26, 10.498, 5.569], [3.075, 0.255, 10.668], [4.19, 7.248, 8.365], [8.236, 1.189, 9.271], [9.948, 6.637, 5.802], [6.011, 10.142, 7.736], [7.526, 5.428, 6.107], [3.966, 7.464, 9.964], [5.747, 3.474, 6.509], [3.546, 7.328, 13.242], [4.978, 2.168, 7.049], [8.437, 6.932, 12.423], [3.964, 10.918, 14.726], [4.911, 2.234, 8.692], [9.001, 5.64, 6.656], [5.927, 6.024, 13.171], [5.216, 6.1, 6.469], [1.629, 1.094, 7.993], [3.34, 1.619, 13.862], [0.963, 3.523, 8.156], [4.443, 6.164, 12.565], [9.335, 7.151, 9.421], [4.226, 3.427, 11.811], [2.226, 1.548, 11.175], [8.468, 8.397, 11.648], [4.374, 6.237, 10.889], [9.963, 6.118, 10.499], [2.121, 1.218, 12.775], [6.573, 4.87, 8.562], [2.074, 9.091, 7.647], [7.327, 1.499, 13.1], [5.753, 0.542, 11.122], [2.751, 2.896, 14.705], [3.037, 2.912, 10.871], [7.2, 0.449, 11.931], [6.244, 4.941, 6.955], [4.938, 7.596, 6.997], [1.471, 7.997, 8.642], [6.199, 8.6, 7.269], [1.042, 6.544, 6.118], [1.518, 5.007, 5.834], [0.704, 3.779, 6.554], [10.266, 10.574, 19.937], [4.974, 4.356, 20.285], [6.71, 8.209, 22.314], [10.21, 5.686, 22.124], [6.753, 5.469, 20.024], [8.46, 7.094, 22.606], [8.455, 10.973, 24.06], [8.368, 12.109, 20.474], [6.71, 5.685, 22.122], [8.438, 6.829, 20.444], [3.209, 8.209, 22.316], [10.255, 9.149, 18.328], [4.959, 7.095, 22.606], [1.458, 1.846, 22.592], [8.462, 8.534, 24.126], [8.437, 4.283, 20.316], [10.208, 2.966, 22.306], [4.87, 2.872, 16.643], [8.513, 9.532, 20.202], [1.406, 9.242, 14.815], [4.961, 6.872, 20.459], [4.957, 10.974, 24.064], [4.959, 8.534, 24.129], [1.462, 6.798, 20.448], [6.706, 10.937, 22.11], [4.957, 5.72, 24.075], [10.209, 8.212, 22.304], [4.957, 3.278, 24.121], [10.21, 10.94, 22.108], [6.71, 9.684, 23.697], [5.057, 8.135, 18.816], [5.022, 12.096, 20.452], [3.209, 10.935, 22.11], [8.406, 8.053, 18.7], [10.242, 5.25, 20.118], [10.191, 3.81, 18.606], [1.614, 4.311, 20.151], [1.458, 7.094, 22.605], [10.21, 9.682, 23.691], [1.46, 5.72, 24.077], [1.458, 3.278, 24.123], [1.604, 4.32, 16.754], [3.209, 9.683, 23.697], [3.208, 2.961, 22.305], [1.118, 7.516, 16.654], [5.063, 2.937, 18.814], [10.209, 4.428, 23.704], [6.709, 4.427, 23.702], [6.758, 4.084, 18.463], [1.655, 2.94, 18.564], [8.458, 5.72, 24.078], [10.164, 6.534, 18.584], [3.207, 5.685, 22.121], [4.98, 9.545, 20.28], [3.669, 9.546, 18.059], [4.957, 1.845, 22.59], [1.454, 8.533, 24.126], [6.708, 2.962, 22.308], [8.342, 2.847, 18.795], [3.281, 5.514, 19.992], [8.458, 3.278, 24.125], [3.286, 10.714, 19.896], [1.341, 12.055, 20.224], [6.684, 6.823, 18.501], [1.633, 9.508, 19.92], [1.458, 10.973, 24.063], [1.349, 7.854, 18.687], [8.459, 1.848, 22.591], [6.723, 9.357, 18.403], [4.046, 5.582, 15.548], [6.768, 10.698, 20.016], [3.209, 4.427, 23.7], [9.604, 10.712, 15.901], [1.338, 8.483, 12.572], [5.249, 10.827, 16.568], [5.465, 8.512, 16.054], [7.262, 7.411, 14.702], [1.006, 1.742, 17.046], [-0.188, 8.885, 15.833], [3.422, 4.176, 18.316], [9.528, 8.266, 14.362], [7.335, 3.84, 13.412], [6.602, 12.004, 18.413], [3.392, 4.008, 16.129], [7.342, 9.346, 12.379], [8.094, 5.287, 15.116], [8.758, 7.768, 16.69], [9.885, 5.232, 16.465], [8.963, 2.783, 16.605], [9.48, 11.602, 18.372], [3.365, 12.154, 18.51], [3.274, 6.949, 18.458], [3.269, 7.892, 15.63], [3.79, 4.682, 12.696]]}, "run_times": ["melt and quench of 2 cells with the learned potential PET-MAD, 64 runs (166 atoms): 2,450 to 6,468 s each on 4 vCPUs (AMD EPYC, Intel Xeon).", "r²SCAN relaxation, 128 runs (166 atoms): 124 to 1,191 s each on 16 vCPUs (AMD EPYC, Intel Xeon).", "HSE06 single point, 4 runs (166 atoms): 526 to 824 s each on 16 vCPUs (AMD EPYC, Intel Xeon)."]}